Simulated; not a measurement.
{"material": "amorphous SiO₂/largely crystalline HfO₂ with an oxide layer of 50% La and 50% W, at 10.9×10¹⁴ cations/cm²", "family": "thinner and thicker dipole layers between amorphous silica and largely crystalline hafnia", "design": {"dopant": "W", "codopant": "La", "share": 50, "cations": 12}, "added_cations_1e14_per_cm2": {"La": 5.44, "W": 5.44}, "method": "Learned potentials made this structure. NEP89 quenched the two films, and PET-MAD relaxed them, and then, with every mass set to 25 u, melted the middle of the stack at 5000 K, held it at 3200 K for 4.5 ps, cooled it to 1400 K in 9 ps and then to 100 K, and relaxed it. r²SCAN at 500 eV (PAW, Γ point, dipole correction) then relaxed it for up to 12 steps, towards 0.12 eV/Å. Atoms tagged 0 stayed where the potentials put them, and those tagged 2 moved as one body. The undoped stacks' and crystalline oxides' values were calculated beforehand in the DFT code, with the same PAW files. A threshold shift is the vacuum step of a blank, which is the same stack with a layer of HfO₂, less this stack's. The blank's layer has as many cations as this one. What HSE06 adds to the blank is taken from a blank with eight. No cell was tested for whether bonds still join the silica to the hafnia.", "check_against_measurements": "At this dose the method failed its check. With La, Al and Y, mean shifts from the blank were 0.37 V off, where predicting no shift gives 0.29, though the three came out in the measured order. From the stack with no layer, which wasn't the check's zero, they were 0.20 V off. The measured values were interpolated or scaled from other doses, and the other elements and quantities are unchecked at this one. Measured with La alone, in other stacks: −55 mV for each 10¹⁴/cm² (Suarez-Segovia et al., IEEE Electron Device Letters), and −0.35 V from a cap of unknown dose (Sato et al., VLSI Symposium 2008). No measured shift was compared for W.", "limits": "There is no silicon channel, gate metal or fixed charge, and the layer was put at the interface by hand. The potentials have no explicit long-range electrostatics. PET-MAD's energies favour large dipoles more than r²SCAN's do, so it probably exaggerates differences between layers. The slab's free faces can set its gap. The melt's height is fixed by an assumed volume for each oxide, which the added thickness mostly repeats.", "note": "This is one small glass. Its step scatters from glass to glass by 0.6 to 1.2 V, depending on the layer, so only the mean of many is a prediction. A state's shares are as the DFT code divides it among the atoms, and another division would give other shares.", "zero_of_the_shifts": "The blank only adds HfO₂ to HfO₂, which should shift nothing, yet its vacuum step lies 0.41 ± 0.05 V from that of the stack with no layer, for an unknown cause. So the zero of these shifts is unsure by about that much, and those from the blank were mostly more negative than the measured ones.", "threshold_shift_of_all_cells_V": {"mean": -0.725, "standard_error": 0.071, "cells": 125, "mean_from_the_stack_with_no_layer": -0.318}, "r2SCAN": {"vacuum_step_hafnia_less_silica_eV": -0.36, "slab_gap_eV": 3.112, "highest_filled_state_shares": {"O": 0.95, "Si": 0.0, "Hf": 0.05, "W": 0.0, "La": 0.0}, "lowest_empty_state_shares": {"O": 0.41, "Si": 0.01, "Hf": 0.0, "W": 0.5, "La": 0.09}, "threshold_shift_V": -1.891, "largest_force_left_eV_per_angstrom": 0.759, "dopants": {"La": {"effective_coordination_number": 5.35, "oxygen_bond_angstrom": 2.415, "share_of_its_oxygens_on_Si": 0.27, "share_of_its_oxygens_on_Hf": 0.23}, "W": {"effective_coordination_number": 4.03, "oxygen_bond_angstrom": 1.793, "share_of_its_oxygens_on_Si": 0.12, "share_of_its_oxygens_on_Hf": 0.24}}, "Si_O_Si_bridges": 43, "oxygens_on_one_Si": 10, "O_O_bonds": 0}, "structure_from_the_learned_potentials": {"cell_angstrom": [10.5, 10.5, 32.0], "elements": "O O O O O Si Si Si Si O Si Si O O O O O O O O Si Si O O Si Si O O O O Si O O Si Si O O Si O O Si Si Si Si O Si O O O O O O Si Si O O O Si O O O O O Si O O O O O Si O O Hf O Hf Hf Hf Hf O O O O O O O O O O O Hf O O O O O O O O O O O O O O Hf Hf Hf O O O O O Hf Hf Hf O O O O O Hf Hf Hf Hf Hf Hf O Hf O Hf Hf O O O O O Hf Hf O O Hf O O O O O W O O O W O O O O O O W O O O O O O O O O O O O La W La O W O La O La W La O La", "tags": "011010011110010011100101011000111100001111111011100001110000000000111001221111211121211221222121121212211212212121211212122122221122111121222112111111111111111111111111111111111111111", "positions_angstrom": [[1.5, 6.109, 8.644], [2.336, 2.286, 12.422], [0.195, 6.646, 12.657], [9.453, 1.032, 5.317], [8.404, 3.196, 16.023], [4.208, 8.184, 6.322], [9.647, 2.476, 6.112], [0.078, 5.585, 11.484], [10.477, 9.807, 10.7], [4.015, 1.024, 11.113], [6.614, 4.285, 9.36], [3.072, 6.487, 8.511], [7.533, 4.379, 8.013], [3.364, 3.772, 14.271], [8.498, 3.562, 5.698], [2.8, 2.696, 7.636], [2.034, 1.761, 9.753], [1.587, 5.049, 11.179], [6.052, 5.721, 9.766], [9.347, 2.106, 7.675], [7.524, 4.675, 6.427], [3.684, 3.153, 12.771], [7.769, 8.031, 7.756], [2.64, 3.652, 16.839], [6.704, 9.218, 7.786], [0.207, 7.062, 9.007], [7.528, 5.822, 12.338], [3.265, 4.152, 5.552], [8.193, 6.123, 6.042], [9.105, 8.671, 5.516], [2.396, 1.199, 11.213], [4.993, 9.134, 12.8], [9.509, 0.306, 9.798], [6.523, 1.833, 12.588], [9.963, 10.041, 5.828], [0.976, 9.902, 5.309], [5.645, 8.907, 6.601], [2.952, 1.328, 8.501], [6.481, 1.297, 11.03], [5.036, 2.341, 13.044], [8.097, 4.295, 11.919], [3.07, 5.646, 11.394], [7.461, 6.72, 13.702], [9.54, 9.089, 13.672], [9.9, 6.152, 10.1], [2.338, 2.895, 6.079], [9.697, 9.432, 12.08], [3.55, 6.565, 10.093], [9.699, 4.333, 12.052], [3.351, 7.867, 7.675], [0.69, 3.065, 5.947], [9.98, 10.101, 7.451], [4.397, 5.188, 6.19], [5.196, 1.534, 10.044], [6.003, 9.025, 9.245], [7.455, 3.172, 12.87], [5.934, 4.643, 5.987], [2.359, 10.478, 5.924], [3.961, 5.355, 7.758], [3.424, 9.337, 5.502], [2.252, 0.192, 7.556], [2.692, 1.472, 5.329], [4.458, 0.77, 8.764], [8.807, 7.499, 6.649], [10.143, 7.243, 7.512], [4.354, 6.725, 5.575], [0.414, 8.501, 9.79], [7.753, 3.878, 10.436], [5.503, 3.036, 9.433], [9.003, 0.622, 8.232], [7.481, 0.161, 7.802], [1.365, 10.459, 11.35], [3.876, 4.923, 26.262], [5.026, 3.172, 26.687], [8.131, 8.387, 22.546], [5.481, 3.104, 21.42], [0.196, 6.59, 21.472], [5.501, 10.148, 21.34], [10.276, 3.182, 26.691], [4.027, 10.167, 22.777], [1.488, 8.168, 21.087], [1.415, 3.24, 23.049], [2.584, 3.18, 26.638], [5.368, 3.29, 19.326], [5.347, 4.924, 24.873], [1.462, 10.258, 22.814], [9.287, 10.114, 22.584], [5.346, 8.425, 24.871], [10.273, 10.181, 26.686], [8.198, 1.353, 22.558], [7.831, 10.179, 26.636], [7.873, 8.429, 24.679], [5.347, 1.427, 24.868], [9.784, 1.394, 20.826], [2.582, 10.177, 26.634], [6.87, 1.434, 21.091], [9.251, 6.622, 22.891], [2.626, 1.432, 24.679], [9.524, 8.225, 20.946], [2.624, 8.431, 24.674], [5.622, 9.827, 15.42], [5.023, 10.176, 26.683], [5.021, 6.674, 26.686], [8.107, 1.666, 18.389], [5.459, 6.714, 21.325], [1.212, 10.182, 25.161], [2.864, 1.447, 22.484], [7.875, 4.928, 24.681], [10.272, 6.678, 26.687], [1.933, 2.248, 20.831], [7.83, 6.682, 26.637], [4.891, 7.493, 16.305], [6.465, 3.176, 25.161], [0.251, 9.859, 21.097], [1.215, 3.182, 25.163], [4.261, 4.918, 21.033], [6.716, 6.623, 22.973], [7.876, 1.431, 24.68], [6.77, 10.182, 23.025], [7.833, 3.179, 26.638], [2.884, 4.929, 22.594], [3.874, 8.425, 26.259], [9.124, 8.429, 26.264], [8.123, 4.884, 22.581], [6.461, 6.676, 25.162], [9.128, 4.928, 26.265], [2.58, 6.681, 26.63], [3.879, 1.425, 26.262], [1.459, 6.59, 23.064], [0.244, 3.269, 21.313], [6.463, 10.177, 25.161], [0.096, 8.431, 24.874], [9.244, 3.12, 22.714], [6.754, 3.198, 23.049], [3.994, 6.681, 22.81], [6.824, 4.848, 21.02], [9.128, 1.431, 26.266], [2.907, 8.433, 22.527], [0.098, 1.434, 24.875], [2.625, 4.926, 24.677], [1.21, 6.68, 25.158], [0.315, 4.779, 15.335], [3.986, 3.163, 22.849], [0.096, 4.93, 24.872], [3.361, 5.83, 18.086], [10.386, 1.333, 16.958], [4.988, 6.311, 17.631], [7.063, 0.752, 13.59], [0.309, 8.409, 14.475], [5.205, 2.27, 16.09], [3.51, 2.59, 15.751], [3.283, 6.626, 12.631], [1.554, 4.981, 20.973], [2.626, 1.169, 15.144], [10.367, 10.213, 19.016], [6.763, 8.437, 21.113], [4.287, 8.386, 21.008], [3.373, 10.341, 18.749], [2.692, 9.179, 17.59], [3.97, 4.302, 11.665], [5.097, 10.084, 19.132], [5.943, 4.952, 17.022], [3.153, 1.397, 17.876], [4.353, 1.415, 21.036], [9.353, 10.327, 14.721], [3.064, 8.621, 14.741], [8.121, 5.86, 14.901], [5.853, 6.698, 19.15], [8.2, 8.134, 13.639], [5.905, 7.008, 13.982], [5.761, 7.618, 10.858], [4.841, 8.583, 14.464], [1.713, 6.573, 14.288], [9.118, 5.418, 17.557], [9.85, 1.445, 18.674], [9.493, 4.946, 20.936], [7.487, 0.905, 15.712], [2.296, 10.339, 20.148], [1.124, 10.093, 15.931], [9.165, 4.78, 15.936], [3.018, 3.625, 19.219], [0.079, 3.072, 19.064], [7.355, 4.061, 18.847]]}, "structure_after_r2SCAN": {"cell_angstrom": [10.5, 10.5, 32.0], "elements": "O O O O O Si Si Si Si O Si Si O O O O O O O O Si Si O O Si Si O O O O Si O O Si Si O O Si O O Si Si Si Si O Si O O O O O O Si Si O O O Si O O O O O Si O O O O O Si O O Hf O Hf Hf Hf Hf O O O O O O O O O O O Hf O O O O O O O O O O O O O O Hf Hf Hf O O O O O Hf Hf Hf O O O O O Hf Hf Hf Hf Hf Hf O Hf O Hf Hf O O O O O Hf Hf O O Hf O O O O O W O O O W O O O O O O W O O O O O O O O O O O O La W La O W O La O La W La O La", "tags": "011010011110010011100101011000111100001111111011100001110000000000111001221111211121211221222121121212211212212121211212122122221122111121222112111111111111111111111111111111111111111", "positions_angstrom": [[1.5, 6.109, 8.644], [2.271, 2.339, 12.416], [0.222, 6.323, 12.822], [9.453, 1.032, 5.317], [8.638, 2.869, 15.93], [4.208, 8.184, 6.322], [9.647, 2.476, 6.112], [0.109, 5.459, 11.498], [10.502, 9.764, 10.644], [3.96, 1.14, 11.113], [6.61, 4.277, 9.36], [3.072, 6.487, 8.511], [7.533, 4.379, 8.013], [3.407, 3.791, 14.241], [8.498, 3.562, 5.698], [2.8, 2.696, 7.636], [1.981, 1.735, 9.722], [1.615, 4.985, 11.09], [6.068, 5.713, 9.779], [9.347, 2.106, 7.675], [7.524, 4.675, 6.427], [3.658, 3.17, 12.736], [7.769, 8.031, 7.756], [3.171, 2.818, 16.832], [6.704, 9.218, 7.786], [0.224, 7.063, 9.012], [7.644, 5.694, 12.41], [3.265, 4.152, 5.552], [8.193, 6.123, 6.042], [9.105, 8.671, 5.516], [2.326, 1.248, 11.211], [5.066, 8.853, 12.897], [9.501, 0.28, 9.794], [6.5, 1.732, 12.616], [9.963, 10.041, 5.828], [0.976, 9.902, 5.309], [5.645, 8.907, 6.601], [2.952, 1.328, 8.501], [6.416, 1.296, 11.028], [4.994, 2.306, 13.136], [8.126, 4.166, 11.92], [3.077, 5.602, 11.383], [7.618, 6.533, 13.816], [9.701, 8.913, 13.556], [9.949, 6.206, 10.176], [2.338, 2.895, 6.079], [9.729, 9.142, 11.929], [3.554, 6.552, 10.1], [9.734, 4.146, 11.913], [3.351, 7.867, 7.675], [0.69, 3.065, 5.947], [9.98, 10.101, 7.451], [4.397, 5.188, 6.19], [5.164, 1.574, 10.034], [6.01, 9.037, 9.247], [7.462, 3.048, 12.87], [5.934, 4.643, 5.987], [2.359, 10.478, 5.924], [3.961, 5.355, 7.758], [3.424, 9.337, 5.502], [2.252, 0.192, 7.556], [2.692, 1.472, 5.329], [4.458, 0.77, 8.764], [8.807, 7.499, 6.649], [10.143, 7.243, 7.512], [4.354, 6.725, 5.575], [0.519, 8.529, 9.692], [7.71, 3.81, 10.439], [5.49, 3.04, 9.37], [9.003, 0.622, 8.232], [7.481, 0.161, 7.802], [1.315, 10.491, 11.38], [3.207, 4.104, 26.305], [4.357, 2.353, 26.73], [7.45, 7.575, 22.597], [4.842, 2.283, 21.427], [-0.482, 5.786, 21.524], [4.829, 9.33, 21.381], [9.606, 2.362, 26.734], [3.361, 9.358, 22.806], [0.799, 7.363, 21.14], [0.767, 2.429, 23.085], [1.914, 2.36, 26.681], [4.767, 2.556, 19.316], [4.677, 4.104, 24.916], [0.796, 9.451, 22.871], [8.596, 9.326, 22.612], [4.676, 7.606, 24.914], [9.603, 9.362, 26.729], [7.526, 0.57, 22.619], [7.161, 9.36, 26.68], [7.203, 7.61, 24.722], [4.678, 0.607, 24.911], [9.202, 0.657, 20.865], [1.912, 9.357, 26.677], [6.238, 0.63, 21.116], [8.58, 5.798, 22.952], [1.956, 0.612, 24.722], [8.827, 7.394, 21.016], [1.954, 7.611, 24.717], [5.834, 9.451, 15.508], [4.354, 9.356, 26.727], [4.351, 5.854, 26.729], [7.592, 1.081, 18.328], [4.785, 5.904, 21.376], [0.542, 9.362, 25.204], [2.213, 0.654, 22.511], [7.205, 4.108, 24.724], [9.602, 5.859, 26.73], [1.392, 1.573, 20.856], [7.16, 5.863, 26.68], [4.669, 7.102, 16.378], [5.795, 2.356, 25.204], [-0.458, 9.038, 21.158], [0.545, 2.363, 25.206], [3.587, 4.107, 21.034], [6.043, 5.808, 23.015], [7.206, 0.612, 24.723], [6.093, 9.374, 23.062], [7.164, 2.36, 26.681], [2.227, 4.113, 22.629], [3.204, 7.605, 26.302], [8.455, 7.609, 26.308], [7.47, 4.062, 22.634], [5.791, 5.856, 25.205], [8.458, 4.109, 26.308], [1.91, 5.861, 26.673], [3.21, 0.606, 26.305], [0.793, 5.774, 23.106], [-0.369, 2.495, 21.35], [5.793, 9.358, 25.204], [-0.574, 7.611, 24.918], [8.603, 2.319, 22.757], [6.096, 2.375, 23.075], [3.327, 5.866, 22.845], [6.166, 4.047, 21.062], [8.458, 0.611, 26.309], [2.222, 7.632, 22.571], [-0.572, 0.615, 24.918], [1.956, 4.106, 24.72], [0.54, 5.86, 25.201], [0.396, 4.758, 15.909], [3.359, 2.358, 22.874], [-0.574, 4.11, 24.916], [2.872, 5.281, 17.777], [9.91, 0.444, 17.073], [4.539, 5.779, 17.571], [6.987, 0.566, 13.53], [0.479, 8.308, 14.38], [5.708, 1.955, 15.895], [4.063, 2.353, 15.43], [3.256, 6.477, 12.696], [0.902, 4.226, 20.998], [3.198, 0.89, 14.954], [9.547, 9.408, 19.162], [6.081, 7.619, 21.164], [3.597, 7.572, 21.039], [2.613, 9.568, 18.867], [1.942, 8.535, 17.568], [4.0, 4.243, 11.58], [4.352, 9.305, 19.182], [5.48, 4.443, 16.889], [2.336, 0.62, 18.024], [3.718, 0.598, 21.06], [9.604, 10.298, 14.391], [3.154, 8.45, 14.852], [8.275, 5.635, 14.991], [5.273, 5.907, 19.199], [8.351, 7.962, 13.74], [6.061, 6.768, 14.165], [5.819, 7.619, 10.876], [4.933, 8.29, 14.57], [1.76, 6.384, 14.478], [8.682, 4.95, 17.805], [9.277, 0.678, 18.772], [8.825, 4.128, 20.968], [7.738, 0.579, 15.628], [1.537, 9.585, 20.275], [1.283, 10.098, 15.745], [9.155, 4.533, 16.168], [2.409, 2.953, 19.194], [-0.413, 2.296, 19.097], [6.724, 3.444, 18.851]]}, "run_times": ["melt and quench of 2 cells with the learned potential PET-MAD, 64 runs (183 atoms): 2,870 to 6,989 s each on 4 vCPUs (AMD EPYC, Intel Xeon).", "r²SCAN relaxation, 127 runs (183 atoms): 169 to 1,057 s each on 16 vCPUs (AMD EPYC, Intel Xeon).", "HSE06 single point, 3 runs (183 atoms): 567 to 1,254 s each on 16 vCPUs (AMD EPYC, Intel Xeon)."]}